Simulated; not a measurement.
{"series": "A free film of a compound in the phase tetragonal (P4₂/nmc) with (101) faces, 5 layers of cations thick, at its crystal's own lattice, with 4 × (O replaced by 2 F) on each face of the cell", "what_changes": "the compound", "about": "These values are gathered from the members' own records, and the series may have further members that aren't given here. A pair of members is compared in the methods that have both. The methods disagree on it if two put it in opposite orders, each by more than any stated margin, and it's otherwise too close to tell if one is within that margin. Signs are counted likewise. A percentage is null where the mean size is within the margin. Agreement between methods doesn't show that they're right.", "quantities": [{"quantity": "the mean surface energy of its two faces, against free HF and H2O at 0 K, in J/m²", "methods_and_checks": ["Single points, in VASP unless another code is named, on r²SCAN+rVV10 structures that the learned potential PET-MAD searched, at 0 K with static nuclei. One-shot HSE06 is HSE06's energy and levels on r²SCAN+rVV10's orbitals, without self-consistency. It hasn't been checked against measurements. A search with twice the effort, from another seed, found a lower form, by over 0.02 J/m², in 3 of 34 films with an ending or moved ions that keep their phase. The largest gain was 0.09 J/m², or 8% of their mean surface energy. The records give the forms so found, but a film with no such start may have missed as much."], "members": [{"member": "HfO2", "note": "A film that we count as having left this phase is 0.17 J/m² lower in r²SCAN+rVV10. Any faces with which it leaves its phase are passed over, so its faces needn't be those that it has at other thicknesses. It was cut through a plane of cations, which left at least one face grooved or stepped, with its outer plane only partly filled. Its layers here are equal groups of cations in order of their heights as cut, and one may span two planes. It lies on another cut of the crystal than the one that breaks the fewest bonds, on which it ended higher or left its phase. Like films may lie on either cut, and a difference between them can be mainly due to that. The bare film that its change counts from lies on another cut of the crystal, so that change includes rearranging the film from one cut to the other. The bare film that its change counts from is only metastable, 0.09 J/m² over one that has left the phase, in r²SCAN+rVV10.", "r²SCAN+rVV10": -1.041, "r²SCAN": -1.243, "PBEsol": -1.004, "LDA": -1.112, "one-shot HSE06": -1.127}, {"member": "ZrO2", "note": "It was cut through a plane of cations, which left at least one face grooved or stepped, with its outer plane only partly filled. Its layers here are equal groups of cations in order of their heights as cut, and one may span two planes. It lies on another cut of the crystal than the one that breaks the fewest bonds, on which it ended higher or left its phase. Like films may lie on either cut, and a difference between them can be mainly due to that. The bare film that its change counts from lies on another cut of the crystal, so that change includes rearranging the film from one cut to the other.", "r²SCAN+rVV10": -1.143, "r²SCAN": -1.333, "PBEsol": -1.105, "LDA": -1.172, "one-shot HSE06": -1.239}], "agreement": {"margin": 0.02, "all methods": {"on_each_member's_sign": {"agree": 2, "disagree": 0}, "on_each_pair's_order": {"agree": 1, "disagree": 0}}, "r²SCAN against r²SCAN+rVV10": {"on_each_member's_sign": {"agree": 2, "disagree": 0}, "on_each_pair's_order": {"agree": 1, "disagree": 0}, "mean_difference": -0.196, "mean_absolute_difference_as_percent_of_the_mean_size": 17.9, "mean_absolute_difference_in_changes_between_members_as_percent_of_their_mean_size": 11.8}, "PBEsol against r²SCAN+rVV10": {"on_each_member's_sign": {"agree": 2, "disagree": 0}, "on_each_pair's_order": {"agree": 1, "disagree": 0}, "mean_difference": 0.0375, "mean_absolute_difference_as_percent_of_the_mean_size": 3.4, "mean_absolute_difference_in_changes_between_members_as_percent_of_their_mean_size": 1.0}, "LDA against r²SCAN+rVV10": {"on_each_member's_sign": {"agree": 2, "disagree": 0}, "on_each_pair's_order": {"agree": 1, "disagree": 0}, "mean_difference": -0.05, "mean_absolute_difference_as_percent_of_the_mean_size": 4.6, "mean_absolute_difference_in_changes_between_members_as_percent_of_their_mean_size": 41.2}, "one-shot HSE06 against r²SCAN+rVV10": {"on_each_member's_sign": {"agree": 2, "disagree": 0}, "on_each_pair's_order": {"agree": 1, "disagree": 0}, "mean_difference": -0.091, "mean_absolute_difference_as_percent_of_the_mean_size": 8.3, "mean_absolute_difference_in_changes_between_members_as_percent_of_their_mean_size": 9.8}}}, {"quantity": "the film's energy over the compound's usual crystal, against free HF and H2O at 0 K, in meV per cation", "methods_and_checks": ["Single points, in VASP unless another code is named, on r²SCAN+rVV10 structures that the learned potential PET-MAD searched, at 0 K with static nuclei. One-shot HSE06 is HSE06's energy and levels on r²SCAN+rVV10's orbitals, without self-consistency. It hasn't been checked against measurements. A search with twice the effort, from another seed, found a lower form, by over 0.02 J/m², in 3 of 34 films with an ending or moved ions that keep their phase. The largest gain was 0.09 J/m², or 8% of their mean surface energy. The records give the forms so found, but a film with no such start may have missed as much."], "members": [{"member": "HfO2", "note": "A film that we count as having left this phase is 0.17 J/m² lower in r²SCAN+rVV10. Any faces with which it leaves its phase are passed over, so its faces needn't be those that it has at other thicknesses. It was cut through a plane of cations, which left at least one face grooved or stepped, with its outer plane only partly filled. Its layers here are equal groups of cations in order of their heights as cut, and one may span two planes. It lies on another cut of the crystal than the one that breaks the fewest bonds, on which it ended higher or left its phase. Like films may lie on either cut, and a difference between them can be mainly due to that. The bare film that its change counts from lies on another cut of the crystal, so that change includes rearranging the film from one cut to the other. The bare film that its change counts from is only metastable, 0.09 J/m² over one that has left the phase, in r²SCAN+rVV10.", "r²SCAN+rVV10": -162.8, "r²SCAN": -199.3, "PBEsol": -145.3, "LDA": -195.7, "one-shot HSE06": -159.0}, {"member": "ZrO2", "note": "It was cut through a plane of cations, which left at least one face grooved or stepped, with its outer plane only partly filled. Its layers here are equal groups of cations in order of their heights as cut, and one may span two planes. It lies on another cut of the crystal than the one that breaks the fewest bonds, on which it ended higher or left its phase. Like films may lie on either cut, and a difference between them can be mainly due to that. The bare film that its change counts from lies on another cut of the crystal, so that change includes rearranging the film from one cut to the other.", "r²SCAN+rVV10": -263.6, "r²SCAN": -298.5, "PBEsol": -235.0, "LDA": -277.8, "one-shot HSE06": -255.0}], "agreement": {"margin": 3.0, "all methods": {"on_each_member's_sign": {"agree": 2, "disagree": 0}, "on_each_pair's_order": {"agree": 1, "disagree": 0}}, "r²SCAN against r²SCAN+rVV10": {"on_each_member's_sign": {"agree": 2, "disagree": 0}, "on_each_pair's_order": {"agree": 1, "disagree": 0}, "mean_difference": -35.7, "mean_absolute_difference_as_percent_of_the_mean_size": 16.7, "mean_absolute_difference_in_changes_between_members_as_percent_of_their_mean_size": 1.6}, "PBEsol against r²SCAN+rVV10": {"on_each_member's_sign": {"agree": 2, "disagree": 0}, "on_each_pair's_order": {"agree": 1, "disagree": 0}, "mean_difference": 23.1, "mean_absolute_difference_as_percent_of_the_mean_size": 10.8, "mean_absolute_difference_in_changes_between_members_as_percent_of_their_mean_size": 11.0}, "LDA against r²SCAN+rVV10": {"on_each_member's_sign": {"agree": 2, "disagree": 0}, "on_each_pair's_order": {"agree": 1, "disagree": 0}, "mean_difference": -23.5, "mean_absolute_difference_as_percent_of_the_mean_size": 11.0, "mean_absolute_difference_in_changes_between_members_as_percent_of_their_mean_size": 18.6}, "one-shot HSE06 against r²SCAN+rVV10": {"on_each_member's_sign": {"agree": 2, "disagree": 0}, "on_each_pair's_order": {"agree": 1, "disagree": 0}, "mean_difference": 6.2, "mean_absolute_difference_as_percent_of_the_mean_size": 2.9, "mean_absolute_difference_in_changes_between_members_as_percent_of_their_mean_size": 4.8}}}, {"quantity": "the film's gap, in eV", "methods_and_checks": ["Single points, in VASP unless another code is named, on r²SCAN+rVV10 structures that the learned potential PET-MAD searched, at 0 K with static nuclei. One-shot HSE06 is HSE06's energy and levels on r²SCAN+rVV10's orbitals, without self-consistency. The crystals' ionisation energies in HSE06, one-shot or self-consistent, against 9 from photoemission on oxides and GaN: 7% off on average (our mark is 10%), and 3 are too large in size; the changes between them are 71% off (mark 50%), and 24 of 27 go the right way. This missed our marks. A search with twice the effort, from another seed, found a lower form, by over 0.02 J/m², in 3 of 34 films with an ending or moved ions that keep their phase. The largest gain was 0.09 J/m², or 8% of their mean surface energy. The records give the forms so found, but a film with no such start may have missed as much. One-shot gaps are wider than self-consistent ones by 10% in TiO2, 32% in CeO2, and within 5% of them in our other compounds that had both."], "members": [{"member": "HfO2", "note": "A film that we count as having left this phase is 0.17 J/m² lower in r²SCAN+rVV10. Any faces with which it leaves its phase are passed over, so its faces needn't be those that it has at other thicknesses. It was cut through a plane of cations, which left at least one face grooved or stepped, with its outer plane only partly filled. Its layers here are equal groups of cations in order of their heights as cut, and one may span two planes. It lies on another cut of the crystal than the one that breaks the fewest bonds, on which it ended higher or left its phase. Like films may lie on either cut, and a difference between them can be mainly due to that. The bare film that its change counts from lies on another cut of the crystal, so that change includes rearranging the film from one cut to the other. The bare film that its change counts from is only metastable, 0.09 J/m² over one that has left the phase, in r²SCAN+rVV10.", "r²SCAN+rVV10": 5.36, "one-shot HSE06": 6.58}, {"member": "ZrO2", "note": "It was cut through a plane of cations, which left at least one face grooved or stepped, with its outer plane only partly filled. Its layers here are equal groups of cations in order of their heights as cut, and one may span two planes. It lies on another cut of the crystal than the one that breaks the fewest bonds, on which it ended higher or left its phase. Like films may lie on either cut, and a difference between them can be mainly due to that. The bare film that its change counts from lies on another cut of the crystal, so that change includes rearranging the film from one cut to the other.", "r²SCAN+rVV10": 4.81, "one-shot HSE06": 6.05}], "agreement": {"margin": 0.05, "one-shot HSE06 against r²SCAN+rVV10": {"on_each_member's_sign": {"agree": 2, "disagree": 0}, "on_each_pair's_order": {"agree": 1, "disagree": 0}, "mean_difference": 1.23, "mean_absolute_difference_as_percent_of_the_mean_size": 24.2, "mean_absolute_difference_in_changes_between_members_as_percent_of_their_mean_size": 3.6}}}, {"quantity": "the crystal's ionisation energy through the film's faces, as their mean, in eV", "methods_and_checks": ["Single points, in VASP unless another code is named, on r²SCAN+rVV10 structures that the learned potential PET-MAD searched, at 0 K with static nuclei. One-shot HSE06 is HSE06's energy and levels on r²SCAN+rVV10's orbitals, without self-consistency. The crystals' ionisation energies in HSE06, one-shot or self-consistent, against 9 from photoemission on oxides and GaN: 7% off on average (our mark is 10%), and 3 are too large in size; the changes between them are 71% off (mark 50%), and 24 of 27 go the right way. This missed our marks. A search with twice the effort, from another seed, found a lower form, by over 0.02 J/m², in 3 of 34 films with an ending or moved ions that keep their phase. The largest gain was 0.09 J/m², or 8% of their mean surface energy. The records give the forms so found, but a film with no such start may have missed as much. One-shot gaps are wider than self-consistent ones by 10% in TiO2, 32% in CeO2, and within 5% of them in our other compounds that had both."], "members": [{"member": "HfO2", "note": "A film that we count as having left this phase is 0.17 J/m² lower in r²SCAN+rVV10. Any faces with which it leaves its phase are passed over, so its faces needn't be those that it has at other thicknesses. It was cut through a plane of cations, which left at least one face grooved or stepped, with its outer plane only partly filled. Its layers here are equal groups of cations in order of their heights as cut, and one may span two planes. It lies on another cut of the crystal than the one that breaks the fewest bonds, on which it ended higher or left its phase. Like films may lie on either cut, and a difference between them can be mainly due to that. The bare film that its change counts from lies on another cut of the crystal, so that change includes rearranging the film from one cut to the other. The bare film that its change counts from is only metastable, 0.09 J/m² over one that has left the phase, in r²SCAN+rVV10.", "r²SCAN+rVV10": 9.12, "one-shot HSE06": 9.83}, {"member": "ZrO2", "note": "It was cut through a plane of cations, which left at least one face grooved or stepped, with its outer plane only partly filled. Its layers here are equal groups of cations in order of their heights as cut, and one may span two planes. It lies on another cut of the crystal than the one that breaks the fewest bonds, on which it ended higher or left its phase. Like films may lie on either cut, and a difference between them can be mainly due to that. The bare film that its change counts from lies on another cut of the crystal, so that change includes rearranging the film from one cut to the other.", "r²SCAN+rVV10": 8.94, "one-shot HSE06": 9.66}], "agreement": {"margin": 0.05, "one-shot HSE06 against r²SCAN+rVV10": {"on_each_member's_sign": {"agree": 2, "disagree": 0}, "on_each_pair's_order": {"agree": 1, "disagree": 0}, "mean_difference": 0.715, "mean_absolute_difference_as_percent_of_the_mean_size": 7.9, "mean_absolute_difference_in_changes_between_members_as_percent_of_their_mean_size": 5.6}}}, {"quantity": "the energy of the change from the bare film, against free HF and H2O at 0 K, in eV for each (O replaced by 2 F)", "methods_and_checks": ["Single points, in VASP unless another code is named, on r²SCAN+rVV10 structures that the learned potential PET-MAD searched, at 0 K with static nuclei. One-shot HSE06 is HSE06's energy and levels on r²SCAN+rVV10's orbitals, without self-consistency. It hasn't been checked against measurements. A search with twice the effort, from another seed, found a lower form, by over 0.02 J/m², in 3 of 34 films with an ending or moved ions that keep their phase. The largest gain was 0.09 J/m², or 8% of their mean surface energy. The records give the forms so found, but a film with no such start may have missed as much."], "members": [{"member": "HfO2", "note": "A film that we count as having left this phase is 0.17 J/m² lower in r²SCAN+rVV10. Any faces with which it leaves its phase are passed over, so its faces needn't be those that it has at other thicknesses. It was cut through a plane of cations, which left at least one face grooved or stepped, with its outer plane only partly filled. Its layers here are equal groups of cations in order of their heights as cut, and one may span two planes. It lies on another cut of the crystal than the one that breaks the fewest bonds, on which it ended higher or left its phase. Like films may lie on either cut, and a difference between them can be mainly due to that. The bare film that its change counts from lies on another cut of the crystal, so that change includes rearranging the film from one cut to the other. The bare film that its change counts from is only metastable, 0.09 J/m² over one that has left the phase, in r²SCAN+rVV10.", "r²SCAN+rVV10": -1.812, "r²SCAN": -1.785, "PBEsol": -1.566, "LDA": -1.806, "one-shot HSE06": -1.625}, {"member": "ZrO2", "note": "It was cut through a plane of cations, which left at least one face grooved or stepped, with its outer plane only partly filled. Its layers here are equal groups of cations in order of their heights as cut, and one may span two planes. It lies on another cut of the crystal than the one that breaks the fewest bonds, on which it ended higher or left its phase. Like films may lie on either cut, and a difference between them can be mainly due to that. The bare film that its change counts from lies on another cut of the crystal, so that change includes rearranging the film from one cut to the other.", "r²SCAN+rVV10": -1.848, "r²SCAN": -1.825, "PBEsol": -1.629, "LDA": -1.833, "one-shot HSE06": -1.702}], "agreement": {"margin": 0.03, "all methods": {"on_each_member's_sign": {"agree": 2, "disagree": 0}, "on_each_pair's_order": {"agree": 0, "disagree": 0, "too_close_to_tell": 1}}, "r²SCAN against r²SCAN+rVV10": {"on_each_member's_sign": {"agree": 2, "disagree": 0}, "on_each_pair's_order": {"agree": 1, "disagree": 0}, "mean_difference": 0.025, "mean_absolute_difference_as_percent_of_the_mean_size": 1.4, "mean_absolute_difference_in_changes_between_members_as_percent_of_their_mean_size": 11.1}, "PBEsol against r²SCAN+rVV10": {"on_each_member's_sign": {"agree": 2, "disagree": 0}, "on_each_pair's_order": {"agree": 1, "disagree": 0}, "mean_difference": 0.233, "mean_absolute_difference_as_percent_of_the_mean_size": 12.7, "mean_absolute_difference_in_changes_between_members_as_percent_of_their_mean_size": 75.0}, "LDA against r²SCAN+rVV10": {"on_each_member's_sign": {"agree": 2, "disagree": 0}, "on_each_pair's_order": {"agree": 0, "disagree": 0, "too_close_to_tell": 1}, "mean_difference": 0.0105, "mean_absolute_difference_as_percent_of_the_mean_size": 0.6, "mean_absolute_difference_in_changes_between_members_as_percent_of_their_mean_size": 25.0}, "one-shot HSE06 against r²SCAN+rVV10": {"on_each_member's_sign": {"agree": 2, "disagree": 0}, "on_each_pair's_order": {"agree": 1, "disagree": 0}, "mean_difference": 0.167, "mean_absolute_difference_as_percent_of_the_mean_size": 9.1, "mean_absolute_difference_in_changes_between_members_as_percent_of_their_mean_size": 113.9}}}, {"quantity": "the mean surface stress, in N/m", "methods_and_checks": ["Single points, in VASP unless another code is named, on r²SCAN+rVV10 structures that the learned potential PET-MAD searched, at 0 K with static nuclei. One-shot HSE06 is HSE06's energy and levels on r²SCAN+rVV10's orbitals, without self-consistency. It hasn't been checked against measurements. A search with twice the effort, from another seed, found a lower form, by over 0.02 J/m², in 3 of 34 films with an ending or moved ions that keep their phase. The largest gain was 0.09 J/m², or 8% of their mean surface energy. The records give the forms so found, but a film with no such start may have missed as much."], "members": [{"member": "HfO2", "note": "A film that we count as having left this phase is 0.17 J/m² lower in r²SCAN+rVV10. Any faces with which it leaves its phase are passed over, so its faces needn't be those that it has at other thicknesses. It was cut through a plane of cations, which left at least one face grooved or stepped, with its outer plane only partly filled. Its layers here are equal groups of cations in order of their heights as cut, and one may span two planes. It lies on another cut of the crystal than the one that breaks the fewest bonds, on which it ended higher or left its phase. Like films may lie on either cut, and a difference between them can be mainly due to that. The bare film that its change counts from lies on another cut of the crystal, so that change includes rearranging the film from one cut to the other. The bare film that its change counts from is only metastable, 0.09 J/m² over one that has left the phase, in r²SCAN+rVV10.", "r²SCAN+rVV10": -2.43}, {"member": "ZrO2", "note": "It was cut through a plane of cations, which left at least one face grooved or stepped, with its outer plane only partly filled. Its layers here are equal groups of cations in order of their heights as cut, and one may span two planes. It lies on another cut of the crystal than the one that breaks the fewest bonds, on which it ended higher or left its phase. Like films may lie on either cut, and a difference between them can be mainly due to that. The bare film that its change counts from lies on another cut of the crystal, so that change includes rearranging the film from one cut to the other.", "r²SCAN+rVV10": -0.96}]}]}